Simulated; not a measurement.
{"material": "amorphous Er₀.₆Al₀.₄O₁.₀₉N₀.₂₇ on GaN", "family": "amorphous insulators on GaN and silicon carbide", "design": {"channel": "GaN", "host": "Er", "guest": "Al", "share": 0.4, "nitrogen": 0.2}, "what": "band alignment of amorphous Er₀.₆Al₀.₄O₁.₀₉N₀.₂₇ on GaN(0001)", "method": "The line-up is the mean of 10 stacks in r²SCAN, and the insulator's edges are the median of 6 vibrating cells in dielectric-dependent PBE0. All were quenched with the learned potential PET-MAD. The channel's edges are HSE06's, with spin–orbit coupling. The code is our DFT code, but for the channel's lattice and spin–orbit shift and the permittivity, which are VASP's. The interfaces are abrupt, with no interlayer. A stack has a gap if r²SCAN gives it over 0.3 eV at its one k-point. The others are averaged in, and the barriers are unsound if they are the majority. The optical permittivity is from r²SCAN in VASP.", "check_against_measurements": {"summary": "Barriers for holes were compared with 18 photoemission values from three groups, mostly of simple oxides on GaN. A change of insulator within one group's values was 0.63 eV off, against 1.03 eV for predicting no change, but among the metal oxides alone it was hardly better than predicting no change. Barriers for electrons failed the same check (1.6 eV off, no better than no change), and oxynitrides, the interface's own dipole and the other properties are unchecked.", "properties": {"barrier for holes": {"bar": "missed, with an error in a change of 0.63 eV, where 0.5 was allowed and predicting no change gives 1.03", "least_change_taken_as_resolved": "0.65 eV"}}, "failed": {"barrier for electrons": "an error in a change of 1.63 eV, against a bar of 0.50 and 1.60 for predicting no change"}}, "known_limit": "Against 12 measured cases on GaN and SiC, ten of this method's conduction edges were within about 0.8 eV, as often high as low. MgO's was about 3 eV too low, and that of an oxide of Al and Ti 1.5 eV too high. So a change in the barrier for electrons between insulators was no better than predicting none. Where our DFT code holds a lanthanide's 4f shell in the core, it uses pslibrary's PAW files with an added f projector. That projector was set by agreement with VASP, so a repeat in VASP isn't wholly independent.", "caveats": ["The learned potential treated Er as Y. DFT has Er with its 4f shell in the core, so the edges leave out any 4f levels.", "By our own rule, a cell is partly crystallised if its cations' strongest Bragg peak is over half a perfect crystal's. Glassy ones have 0.15 to 0.4 of it, and some lie between.", "The hybrid's gaps of these glasses can miss those of real films by about 2 eV either way. Silica's is 9.9 eV against a measured 8.9 (Afanas'ev and Stesmans, 2000), and MgO's barriers on GaN are 2.3 eV for holes and 0.1 for electrons, against a measured 1.2 and 2.8 (Supardan and colleagues, 2019)."], "percent_of_stacks_with_a_gap": 100.0, "channel_gap_ev": 3.154, "values": {"electron_barrier_ev": 1.287, "hole_barrier_ev": 0.166, "insulator_gap_ev": 4.607, "density_g_cm3": 6.929, "optical_permittivity": 3.832}, "standard_errors_of_sampling": {"electron_barrier_ev": 0.111, "hole_barrier_ev": 0.108, "insulator_gap_ev": 0.05, "density_g_cm3": 0.036, "optical_permittivity": 0.017}, "partly_crystallised_but_counted_with_the_rest": {"stacks": "0 of 10", "cells_of_the_glass": "0 of 6"}, "definitions": "The barrier for holes is the channel's valence edge less the insulator's, and that for electrons is the insulator's conduction edge less the channel's. By our own rule, the glass's valence edge passes over one filled level for every 20 anions, which in oxides usually puts it 0.2 to 0.7 eV under the highest, and with nitrogen can put it further. Its conduction edge passes over up to as many empty levels that are spread over fewer than ten atoms.", "run_times": ["r²SCAN and HSE06 on the channel's crystal in our DFT code (4 atoms): 11 s on 16 vCPUs (Intel Xeon).", "melt, quench and vibrations of the glass with PET-MAD, 6 runs (111 atoms): 1,157 to 2,436 s each on 4 vCPUs (AMD EPYC, Intel Xeon).", "r²SCAN relaxation of the glass in our DFT code, 6 runs (111 atoms): 177 to 427 s each on 16 vCPUs (AMD EPYC, Intel Xeon).", "levels of the glass in our DFT code, once with HSE06 and twice with dielectric-dependent PBE0, 6 runs (111 atoms): 336 to 546 s each on 16 vCPUs (Intel Xeon).", "melt and quench of the insulator on the channel with PET-MAD, 10 runs (294 atoms): 498 to 1,694 s each on 16 vCPUs (AMD EPYC, Intel Xeon).", "r²SCAN relaxation of the stack in our DFT code, 10 runs (384 atoms): 398 to 1,455 s each on 16 vCPUs (Intel Xeon)."]}